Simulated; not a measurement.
{"formula": "Rb2Tl2SnBr6", "space_group": "C2/m", "property": "orbital make-up of the electronic states", "method": {"name": "r²SCAN+rVV10, with Löwdin's projections of the states", "program": "our DFT code", "known_error": "In our tests on 61 crystals, our DFT code and VASP agreed within 0.05 eV on a centre and 1 point on a share nine times in ten, but another choice of orbitals often changes a share by 10 to 60% of itself, and typically moves a centre by 0.1 eV, or by 0.3 for an early metal's d and 0.7 for a metal's p."}, "notes": ["Our DFT code projects the states on free atoms' orbitals, made orthogonal by Löwdin's method, and our own script averages over energy, so counts and shares are approximate.", "A shell's centre is the mean energy of the middle 80% of its filled states, over all its element's atoms, and its marks are the means around their 10% and 90% points. Its count includes its share of the bonds, so a formally empty shell has one too.", "Energies are from the valence-band top, and states are counted down to −17 eV. A shell may have gaps between its marks, so its centre is a mean and needn't be a level. Weight in a distant band can pull a mark far out, and the centre too.", "The shares of the highest filled and the lowest empty state are means over any states that are degenerate with them. Those within 0.3 eV can differ, since a flatter band nearby can outweigh that state.", "The rest of the states lies in shells that aren't named, such as most elements' outer s, or in no orbital, as between the atoms. Most metals' empty p shells aren't projected on, so their neighbours' counts and shares take in part of that weight.", "These states are calculated without spin–orbit coupling, which would split Br 4p, Rb 4p, Sn 5p and Tl 6p.", "The remaining notes are on the crystal's structure and ground state.", "Without spin–orbit coupling, the gap in r²SCAN+rVV10 of a halide of Tl or Pb is typically about 10% too narrow.", "With spin–orbit coupling a gap in r²SCAN+rVV10 is usually too narrow, so it needn't be nearer the real one than the gap without."], "values": {"filled_shells": {"Rb 4p": {"electrons_per_atom": 6.0, "centre_eV": -10.17, "lower_mark_eV": -10.2, "upper_mark_eV": -10.1}, "Tl 6s": {"electrons_per_atom": 2.0, "centre_eV": -4.02, "lower_mark_eV": -5.0, "upper_mark_eV": -0.9}, "Tl 6p": {"electrons_per_atom": 0.8, "centre_eV": null, "lower_mark_eV": null, "upper_mark_eV": -1.7}, "Sn 5s": {"electrons_per_atom": 1.9, "centre_eV": -4.91, "lower_mark_eV": -6.7, "upper_mark_eV": -0.1}, "Sn 5p": {"electrons_per_atom": 1.4, "centre_eV": null, "lower_mark_eV": null, "upper_mark_eV": -2.3}, "Br 4p": {"electrons_per_atom": 5.5, "centre_eV": -2.03, "lower_mark_eV": -3.5, "upper_mark_eV": -1.1}}, "shares_within_0.3_eV_of_the_valence_band_top_percent": {"Br 4p": 65, "Sn 5s": 24, "Tl 6s": 7, "Tl 6p": 2, "the rest": 2}, "shares_within_0.3_eV_of_the_conduction_band_bottom_percent": {"Tl 6p": 48, "Sn 5p": 33, "Br 4p": 5, "the rest": 13}, "shares_of_the_highest_filled_state_percent": {"Br 4p": 65, "Sn 5s": 21, "Tl 6s": 11, "Tl 6p": 2, "the rest": 1}, "shares_of_the_lowest_empty_state_percent": {"Tl 6p": 52, "Sn 5p": 33, "Br 4p": 2, "the rest": 13}}, "structure": {"cell": {"a": 8.532, "b": 13.721, "c": 7.676, "beta": 110.33}, "sites": [["Rb", "4g", 0, 0.3422, 0], ["Tl", "4h", 0, 0.1822, 0.5], ["Sn", "2a", 0, 0, 0], ["Br", "4i", 0.2024, 0, 0.7497], ["Br", "8j", 0.2277, 0.1524, 0.2352]], "relaxed_in": "r²SCAN+rVV10", "starting_structure": "a calculated one from the Alexandria database"}, "ground_state": {"method": "r²SCAN+rVV10", "program": "our DFT code", "energy_above_hull_meV_per_atom": 59, "magnetic_order": "none"}, "notes_on_the_results": {"notes": ["Part of Tl 6p lies far down, among the s bands, which pull its lower mark down to −14.3 eV, and can pull its centre too, which comes out at −4.34 eV, so neither is given as a value.", "Part of Sn 5p lies far down, among the s bands, which pull its lower mark down to −13.5 eV, and can pull its centre too, which comes out at −3.96 eV, so neither is given as a value.", "The highest energy at which Rb 4p holds most of the states is −10.09 eV, and the next band begins 3.70 eV above that."]}, "run_times": {"this_property": ["Our DFT code, r²SCAN+rVV10 single point with density of states (11 atoms, 4×4×4 k-mesh, 8×8×8 k-mesh for the density of states): 18 s on 16 vCPUs (AMD EPYC)."]}}